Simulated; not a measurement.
{"material": "amorphous Mg₀.₆Ga₀.₄O₁.₂ on monolayer WSe₂", "family": "amorphous insulators on monolayer channels", "design": {"channel": "WSe2", "host": "Mg", "guest": "Ga", "share": 0.4, "nitrogen": 0}, "what": "one periodic stack of amorphous Mg₀.₆Ga₀.₄O₁.₂ and monolayer WSe₂, with two interfaces", "formula": "Ga28Mg42W12H8O88Se24", "method": "A stack is periodic, with one perfect trigonal prismatic sheet of 12 formula units between the two faces of a film of the insulator. The film was melted and quenched alone by the learned potential PET-MAD, with every mass set to 25 u, and four hydrogens on each face, which extra anions balance (two H₂O in an oxide). Restraints kept it within 21 Å, the anions apart, and each hydrogen on an anion near its face. That potential, with D3's dispersion, laid the sheet on the film and set the stack's height. Then r²SCAN+rVV10 relaxed its atoms for up to about eight steps at Γ, and r²SCAN at one other k-point lined up the sheet and the film's middle by the potentials at their atoms. The insulator's edges are medians over 6 cells of the glass alone, which PET-MAD quenched and r²SCAN relaxed. They are from PBE0 with 1/ε∞ of exact exchange, in one snapshot of PET-MAD's zero-point and 300 K vibrations. The sheet is cut from the 2H crystal, as r²SCAN+rVV10 relaxes that. Its edges are the free sheet's in HSE06, each moved as spin–orbit coupling moves r²SCAN's. The code is our DFT code, but for the crystal, the spin–orbit shifts and the glass's ε∞, which are VASP's.", "check_against_measurements": {"summary": "This method failed its check, against 20 barriers for holes by photoemission on MoS₂ and WS₂ of one or more layers. A change of insulator was 1.31 eV off (root mean square), where 0.5 was allowed and predicting no change gives 1.28. The values were 1.0 eV off, and the worst, one each of TiO₂ and ZnO, 2.5 eV. Three changes of channel on silica were 0.95 eV off, against 0.57. Six conduction edges by internal photoemission were from 0.4 eV too low to 1.4 eV too high. These figures are from before hydrogen was tethered to the anions in the melt. The channel's gap, which the barrier for electrons subtracts, is unchecked, as are the density, the permittivity and the bonds.", "properties": {}}, "caveats": ["The barriers rest on the dipoles of the film's faces, which the potential and the assumed amount of hydrogen set, and the standard errors leave that out. The potential feels no long-range field, and nothing keeps a film unpolarised. So a stack's barriers are for the film's middle, between faces whose own can differ by 2 eV. An insulator that is grown on a sheet may meet it quite differently, and its screening of the sheet's gap isn't included.", "A stack has a gap if r²SCAN gives it over 0.3 eV at its one k-point. The others are averaged in, and the mean is unsound if they are the majority.", "By our own rule, a cell is partly crystallised if its cations' strongest Bragg peak is over half a perfect crystal's. Glassy ones have 0.15 to 0.4 of it, and some lie between.", "The hybrid's gaps of these glasses can miss those of real films by about 2 eV either way. Silica's is 9.9 eV against a measured 8.9 (Afanas'ev and Stesmans, 2000).", "The quick quench leaves defects in some films, such as molecules of water, or silicon with under four anions."], "this_stack": {"electron_barrier_ev": 1.351, "hole_barrier_ev": 2.2, "r2scan_gap_at_one_k_point_ev": 2.28}, "mean_of_all_stacks": {"electron_barrier_ev": 1.12, "hole_barrier_ev": 2.432, "percent_with_a_gap": 100.0}, "partly_crystallised": false, "strongest_bragg_peak_of_the_cations": 0.152, "closest_pair_across_without_hydrogen": {"atoms": "Se–O", "angstrom": 2.95}, "hydrogens_on_no_anion": 0, "oxygens_with_two_or_more_hydrogens": 0, "quench_ps": 15.6, "structure_from_learned_potential": {"lattice_angstrom": [[11.424, 0.0, 0.0], [-5.712, 9.894, 0.0], [0.0, 0.0, 26.162]], "sites_fractional": [["W", 0.1526, 0.6717, 0.0564], ["Se", 0.8214, 0.3398, 0.9932], ["Se", 0.8215, 0.3403, 0.1209], ["W", 0.3195, 0.0076, 0.0565], ["Se", 0.9866, 0.6726, 0.993], ["Se", 0.9874, 0.6735, 0.1199], ["W", 0.1528, 0.1721, 0.0565], ["Se", 0.8198, 0.8397, 0.9933], ["Se", 0.822, 0.8406, 0.121], ["W", 0.3216, 0.5068, 0.0576], ["Se", 0.9866, 0.1723, 0.9928], ["Se", 0.988, 0.1732, 0.1206], ["W", 0.4882, 0.8415, 0.0579], ["Se", 0.1548, 0.5042, 0.994], ["Se", 0.1536, 0.5063, 0.1205], ["W", 0.4889, 0.34, 0.057], ["Se", 0.1532, 0.0062, 0.9926], ["Se", 0.1527, 0.0062, 0.1198], ["W", 0.655, 0.6743, 0.0577], ["Se", 0.3213, 0.3399, 0.9939], ["Se", 0.3213, 0.3385, 0.1199], ["W", 0.8214, 0.0066, 0.0572], ["Se", 0.4882, 0.6763, 0.995], ["Se", 0.4875, 0.6737, 0.1213], ["W", 0.6554, 0.174, 0.0571], ["Se", 0.3217, 0.8405, 0.9938], ["Se", 0.3165, 0.8396, 0.1192], ["W", 0.821, 0.5059, 0.0569], ["Se", 0.4885, 0.1734, 0.9935], ["Se", 0.4871, 0.1725, 0.1203], ["W", 0.9868, 0.8401, 0.0565], ["Se", 0.6549, 0.5083, 0.9941], ["Se", 0.6548, 0.5064, 0.1208], ["W", 0.9868, 0.3384, 0.0571], ["Se", 0.6544, 0.0063, 0.9938], ["Se", 0.6561, 0.0084, 0.1208], ["O", 0.6045, 0.8434, 0.5455], ["Mg", 0.4203, 0.9886, 0.391], ["O", 0.7686, 0.582, 0.5541], ["O", 0.1522, 0.7574, 0.6083], ["O", 0.8864, 0.5619, 0.2471], ["O", 0.3925, 0.8801, 0.3213], ["Ga", 0.8303, 0.9636, 0.6478], ["O", 0.6594, 0.6293, 0.7125], ["O", 0.7348, 0.3558, 0.3681], ["Mg", 0.2557, 0.1246, 0.8084], ["Ga", 0.8815, 0.521, 0.3832], ["O", 0.1899, 0.0316, 0.5918], ["Ga", 0.9737, 0.0048, 0.7502], ["O", 0.0816, 0.2268, 0.5554], ["Ga", 0.9007, 0.9088, 0.4696], ["Mg", 0.9259, 0.7069, 0.3013], ["Mg", 0.301, 0.9458, 0.6129], ["O", 0.8182, 0.0914, 0.6064], ["Mg", 0.6253, 0.6481, 0.3122], ["Mg", 0.6795, 0.2426, 0.4319], ["Mg", 0.3121, 0.3112, 0.3385], ["Mg", 0.9386, 0.386, 0.482], ["O", 0.3274, 0.8591, 0.7433], ["O", 0.7984, 0.1555, 0.4879], ["O", 0.3347, 0.2963, 0.8414], ["Mg", 0.0004, 0.2252, 0.8123], ["Mg", 0.3266, 0.6823, 0.7602], ["Ga", 0.1327, 0.0177, 0.2697], ["O", 0.9331, 0.5876, 0.8554], ["O", 0.466, 0.6655, 0.2834], ["O", 0.5916, 0.1082, 0.7122], ["Mg", 0.8516, 0.7207, 0.692], ["Ga", 0.0118, 0.5143, 0.274], ["Ga", 0.8639, 0.1301, 0.4216], ["O", 0.3804, 0.5901, 0.8132], ["O", 0.5402, 0.4357, 0.4477], ["O", 0.9949, 0.0587, 0.2531], ["Ga", 0.4534, 0.6698, 0.553], ["O", 0.2297, 0.864, 0.3966], ["O", 0.9054, 0.3423, 0.8088], ["O", 0.0163, 0.6004, 0.3362], ["O", 0.6661, 0.8277, 0.8493], ["O", 0.7535, 0.3249, 0.6197], ["Mg", 0.8946, 0.0988, 0.5377], ["O", 0.0083, 0.8895, 0.4204], ["Mg", 0.6289, 0.9044, 0.3841], ["O", 0.9437, 0.1168, 0.3501], ["O", 0.542, 0.6118, 0.5971], ["Mg", 0.2721, 0.6896, 0.6406], ["Ga", 0.0148, 0.4276, 0.7486], ["Ga", 0.4228, 0.0033, 0.7872], ["O", 0.8794, 0.5768, 0.6674], ["O", 0.4773, 0.171, 0.4228], ["O", 0.8648, 0.3284, 0.7086], ["Ga", 0.4799, 0.1845, 0.6994], ["O", 0.2772, 0.6231, 0.3934], ["O", 0.7672, 0.406, 0.4803], ["Mg", 0.5739, 0.6236, 0.4479], ["O", 0.7691, 0.7028, 0.465], ["O", 0.0297, 0.7692, 0.5162], ["O", 0.5361, 0.8216, 0.7517], ["Mg", 0.5077, 0.4395, 0.6246], ["Mg", 0.757, 0.4643, 0.8288], ["O", 0.9796, 0.61, 0.4405], ["Mg", 0.6102, 0.9872, 0.4962], ["O", 0.5902, 0.0528, 0.8133], ["O", 0.492, 0.4591, 0.3334], ["Mg", 0.729, 0.7423, 0.5683], ["O", 0.252, 0.268, 0.4136], ["O", 0.2025, 0.3522, 0.2334], ["O", 0.5858, 0.7051, 0.3808], ["Ga", 0.2753, 0.3968, 0.7976], ["O", 0.7823, 0.9293, 0.4257], ["Mg", 0.8034, 0.7741, 0.3884], ["O", 0.3902, 0.1351, 0.7598], ["O", 0.6168, 0.3489, 0.881], ["Mg", 0.7352, 0.2145, 0.7683], ["Ga", 0.8542, 0.9779, 0.2994], ["O", 0.192, 0.6408, 0.2622], ["Mg", 0.6038, 0.9576, 0.6007], ["O", 0.344, 0.6174, 0.691], ["O", 0.2843, 0.0432, 0.2297], ["O", 0.6123, 0.5293, 0.8187], ["Mg", 0.0644, 0.2526, 0.2882], ["O", 0.2986, 0.2294, 0.508], ["O", 0.8588, 0.8225, 0.6289], ["O", 0.6974, 0.1055, 0.3896], ["O", 0.5727, 0.3679, 0.6812], ["Mg", 0.0905, 0.0828, 0.3886], ["O", 0.1968, 0.1268, 0.325], ["O", 0.43, 0.6285, 0.4841], ["O", 0.279, 0.6169, 0.5734], ["O", 0.8178, 0.8035, 0.31], ["O", 0.4938, 0.8935, 0.4363], ["Mg", 0.1059, 0.1987, 0.6277], ["Ga", 0.5066, 0.845, 0.2822], ["Mg", 0.5454, 0.6991, 0.6906], ["Mg", 0.2789, 0.5299, 0.2621], ["O", 0.6953, 0.3898, 0.7611], ["O", 0.8358, 0.0548, 0.7761], ["Ga", 0.4924, 0.4057, 0.8712], ["Mg", 0.8907, 0.2681, 0.6416], ["O", 0.6495, 0.8854, 0.6635], ["O", 0.4763, 0.5442, 0.8994], ["Mg", 0.6134, 0.4307, 0.3753], ["O", 0.0083, 0.1128, 0.457], ["Mg", 0.1228, 0.7892, 0.7657], ["Ga", 0.3916, 0.2591, 0.4462], ["O", 0.986, 0.073, 0.6837], ["O", 0.2178, 0.6525, 0.8839], ["O", 0.8897, 0.9197, 0.5379], ["Ga", 0.1117, 0.8019, 0.4476], ["O", 0.987, 0.8469, 0.7436], ["O", 0.6791, 0.9468, 0.3055], ["O", 0.0888, 0.3654, 0.6396], ["Ga", 0.5869, 0.21, 0.5909], ["O", 0.3079, 0.3155, 0.6282], ["Ga", 0.5706, 0.4666, 0.7464], ["Mg", 0.4001, 0.5792, 0.3545], ["Mg", 0.1437, 0.4247, 0.402], ["Ga", 0.8628, 0.6157, 0.4911], ["O", 0.0018, 0.4989, 0.55], ["O", 0.2518, 0.9451, 0.8263], ["Mg", 0.018, 0.8766, 0.5761], ["Mg", 0.2539, 0.4186, 0.6866], ["O", 0.9444, 0.3353, 0.2835], ["O", 0.7831, 0.6048, 0.3609], ["O", 0.3854, 0.4042, 0.7411], ["O", 0.4515, 0.8921, 0.223], ["Mg", 0.1317, 0.4232, 0.5653], ["O", 0.1342, 0.4069, 0.4814], ["Ga", 0.1439, 0.6785, 0.5459], ["O", 0.5154, 0.3179, 0.5679], ["Mg", 0.0573, 0.513, 0.8449], ["Mg", 0.6246, 0.4255, 0.5123], ["Mg", 0.2976, 0.5356, 0.8867], ["Mg", 0.2726, 0.8632, 0.2538], ["O", 0.1148, 0.6055, 0.7703], ["Ga", 0.555, 0.6539, 0.8395], ["Mg", 0.8241, 0.2524, 0.3424], ["Ga", 0.3541, 0.7216, 0.4517], ["O", 0.5575, 0.0662, 0.5538], ["O", 0.1314, 0.3595, 0.7492], ["O", 0.1465, 0.3878, 0.8507], ["Mg", 0.8729, 0.5195, 0.596], ["O", 0.0984, 0.8451, 0.2772], ["Ga", 0.3215, 0.204, 0.5778], ["Ga", 0.1564, 0.2581, 0.4882], ["Ga", 0.7601, 0.4113, 0.6912], ["O", 0.9442, 0.3283, 0.4068], ["O", 0.4235, 0.8785, 0.6386], ["O", 0.2204, 0.4177, 0.3308], ["O", 0.0893, 0.1161, 0.7979], ["Ga", 0.5122, 0.9227, 0.7002], ["O", 0.4307, 0.1281, 0.6341], ["O", 0.2416, 0.7605, 0.4892], ["Mg", 0.2138, 0.7253, 0.3481], ["Ga", 0.6635, 0.9363, 0.8], ["H", 0.1893, 0.3157, 0.1997], ["H", 0.9005, 0.5873, 0.2115], ["H", 0.4759, 0.8679, 0.1912], ["H", 0.3605, 0.132, 0.2248], ["H", 0.9419, 0.6444, 0.8839], ["H", 0.2083, 0.6973, 0.9132], ["H", 0.6021, 0.2822, 0.9065], ["H", 0.2438, 0.9028, 0.859]]}, "structure_after_r2scan": {"lattice_angstrom": [[11.424, 0.0, 0.0], [-5.712, 9.894, 0.0], [0.0, 0.0, 26.162]], "sites_fractional": [["W", 0.1189, 0.6786, 0.0556], ["Se", 0.7872, 0.3464, 0.9919], ["Se", 0.7857, 0.3452, 0.12], ["W", 0.2845, 0.0138, 0.0551], ["Se", 0.9525, 0.6794, 0.992], ["Se", 0.9533, 0.6807, 0.1193], ["W", 0.1183, 0.1788, 0.0546], ["Se", 0.7856, 0.846, 0.9911], ["Se", 0.7863, 0.8467, 0.1195], ["W", 0.2854, 0.5134, 0.0553], ["Se", 0.9517, 0.1794, 0.9911], ["Se", 0.9531, 0.1783, 0.1197], ["W", 0.4529, 0.8479, 0.0559], ["Se", 0.1165, 0.5102, 0.9922], ["Se", 0.1191, 0.5122, 0.1199], ["W", 0.4549, 0.3474, 0.0545], ["Se", 0.1181, 0.0126, 0.9907], ["Se", 0.1187, 0.0138, 0.1192], ["W", 0.6202, 0.6799, 0.0555], ["Se", 0.2862, 0.3467, 0.9911], ["Se", 0.2873, 0.3459, 0.1173], ["W", 0.7862, 0.0128, 0.0552], ["Se", 0.4536, 0.6822, 0.9923], ["Se", 0.4525, 0.6793, 0.1192], ["W", 0.62, 0.1797, 0.0553], ["Se", 0.2857, 0.8467, 0.992], ["Se", 0.2839, 0.8473, 0.1188], ["W", 0.7865, 0.5123, 0.056], ["Se", 0.4529, 0.1792, 0.9911], ["Se", 0.4526, 0.18, 0.1186], ["W", 0.9525, 0.8472, 0.0553], ["Se", 0.6232, 0.5151, 0.992], ["Se", 0.6195, 0.5127, 0.1195], ["W", 0.9521, 0.3447, 0.0561], ["Se", 0.6194, 0.0128, 0.9914], ["Se", 0.6211, 0.0145, 0.1193], ["O", 0.6137, 0.8423, 0.5473], ["Mg", 0.4268, 0.9863, 0.3923], ["O", 0.7688, 0.5773, 0.5539], ["O", 0.1654, 0.76, 0.6093], ["O", 0.8854, 0.5545, 0.2488], ["O", 0.3938, 0.8776, 0.3211], ["Ga", 0.8426, 0.9653, 0.6489], ["O", 0.6708, 0.6311, 0.713], ["O", 0.7407, 0.3535, 0.3676], ["Mg", 0.2693, 0.1264, 0.8102], ["Ga", 0.8886, 0.5178, 0.3834], ["O", 0.2077, 0.0283, 0.5863], ["Ga", 0.9877, 0.0072, 0.7508], ["O", 0.0902, 0.2274, 0.5554], ["Ga", 0.9068, 0.9072, 0.4697], ["Mg", 0.9273, 0.7017, 0.3021], ["Mg", 0.3198, 0.9469, 0.6096], ["O", 0.8301, 0.0928, 0.6072], ["Mg", 0.6272, 0.6483, 0.3112], ["Mg", 0.685, 0.2412, 0.4311], ["Mg", 0.3159, 0.3091, 0.3364], ["Mg", 0.9439, 0.3851, 0.4825], ["O", 0.3392, 0.8611, 0.7451], ["O", 0.803, 0.1512, 0.4889], ["O", 0.3479, 0.2981, 0.8435], ["Mg", 0.0122, 0.227, 0.8122], ["Mg", 0.3416, 0.684, 0.7612], ["Ga", 0.1308, 0.0116, 0.2679], ["O", 0.9458, 0.5851, 0.8588], ["O", 0.4663, 0.6626, 0.2839], ["O", 0.6037, 0.1087, 0.7142], ["Mg", 0.8633, 0.722, 0.6924], ["Ga", 0.0148, 0.5102, 0.274], ["Ga", 0.8674, 0.1265, 0.4219], ["O", 0.3935, 0.5886, 0.8136], ["O", 0.5478, 0.4347, 0.4466], ["O", 0.9932, 0.0531, 0.2512], ["Ga", 0.4619, 0.6696, 0.5556], ["O", 0.2362, 0.8633, 0.3983], ["O", 0.9179, 0.3437, 0.8093], ["O", 0.0249, 0.5964, 0.3366], ["O", 0.6757, 0.8312, 0.8519], ["O", 0.759, 0.3229, 0.6203], ["Mg", 0.903, 0.0978, 0.5379], ["O", 0.0149, 0.8872, 0.421], ["Mg", 0.633, 0.9005, 0.3845], ["O", 0.9452, 0.1129, 0.3494], ["O", 0.5499, 0.6149, 0.6028], ["Mg", 0.2811, 0.6898, 0.6419], ["Ga", 0.0263, 0.43, 0.7489], ["Ga", 0.4367, 0.0045, 0.789], ["O", 0.8876, 0.5765, 0.667], ["O", 0.483, 0.1683, 0.4236], ["O", 0.8758, 0.3304, 0.709], ["Ga", 0.4909, 0.1844, 0.7014], ["O", 0.2841, 0.622, 0.3948], ["O", 0.7723, 0.4028, 0.4806], ["Mg", 0.5806, 0.6221, 0.4485], ["O", 0.7756, 0.7019, 0.4651], ["O", 0.0332, 0.7631, 0.5177], ["O", 0.5477, 0.8247, 0.7541], ["Mg", 0.5153, 0.4357, 0.625], ["Mg", 0.7717, 0.4684, 0.8292], ["O", 0.9852, 0.607, 0.441], ["Mg", 0.615, 0.9848, 0.4976], ["O", 0.6044, 0.0573, 0.8158], ["O", 0.497, 0.4571, 0.3324], ["Mg", 0.738, 0.7427, 0.5692], ["O", 0.2579, 0.2639, 0.4115], ["O", 0.2122, 0.3467, 0.2359], ["O", 0.5908, 0.702, 0.3812], ["Ga", 0.2859, 0.3949, 0.7979], ["O", 0.7884, 0.9269, 0.4255], ["Mg", 0.8088, 0.7717, 0.3885], ["O", 0.4043, 0.137, 0.7623], ["O", 0.6332, 0.3551, 0.8832], ["Mg", 0.7471, 0.2171, 0.7691], ["Ga", 0.8547, 0.9741, 0.2987], ["O", 0.1921, 0.6346, 0.258], ["Mg", 0.6157, 0.9586, 0.6024], ["O", 0.3558, 0.6189, 0.6919], ["O", 0.2778, 0.034, 0.2255], ["O", 0.6273, 0.5344, 0.8191], ["Mg", 0.0673, 0.2463, 0.2886], ["O", 0.309, 0.2389, 0.5068], ["O", 0.8697, 0.8238, 0.6293], ["O", 0.7004, 0.1012, 0.3899], ["O", 0.5824, 0.3676, 0.682], ["Mg", 0.0949, 0.0802, 0.3879], ["O", 0.1957, 0.1248, 0.3223], ["O", 0.4385, 0.626, 0.4866], ["O", 0.2874, 0.6161, 0.5747], ["O", 0.8207, 0.8009, 0.3101], ["O", 0.4991, 0.8889, 0.4377], ["Mg", 0.1125, 0.2038, 0.6284], ["Ga", 0.5064, 0.8418, 0.2816], ["Mg", 0.5563, 0.695, 0.6847], ["Mg", 0.2797, 0.5249, 0.2633], ["O", 0.7076, 0.3921, 0.7621], ["O", 0.8492, 0.0544, 0.7771], ["Ga", 0.5082, 0.4102, 0.8707], ["Mg", 0.8991, 0.2709, 0.6415], ["O", 0.6632, 0.8883, 0.6655], ["O", 0.4913, 0.5473, 0.9004], ["Mg", 0.6211, 0.4314, 0.3739], ["O", 0.0148, 0.1124, 0.4566], ["Mg", 0.1387, 0.7929, 0.7651], ["Ga", 0.3978, 0.259, 0.4447], ["O", 0.9993, 0.0745, 0.6842], ["O", 0.2334, 0.6502, 0.8852], ["O", 0.8991, 0.9197, 0.5381], ["Ga", 0.117, 0.7984, 0.4489], ["O", 0.0007, 0.8492, 0.7441], ["O", 0.6795, 0.943, 0.3046], ["O", 0.098, 0.3689, 0.6403], ["Ga", 0.5911, 0.2069, 0.5929], ["O", 0.3147, 0.3139, 0.628], ["Ga", 0.5819, 0.4686, 0.7468], ["Mg", 0.4044, 0.5757, 0.3554], ["Mg", 0.1455, 0.4245, 0.4016], ["Ga", 0.8665, 0.6129, 0.491], ["O", 0.0073, 0.4972, 0.5511], ["O", 0.2669, 0.9488, 0.8291], ["Mg", 0.0292, 0.8776, 0.5764], ["Mg", 0.2646, 0.4205, 0.6873], ["O", 0.9494, 0.3313, 0.2834], ["O", 0.7923, 0.6039, 0.3618], ["O", 0.396, 0.4021, 0.7417], ["O", 0.4449, 0.8779, 0.2207], ["Mg", 0.14, 0.4247, 0.5652], ["O", 0.14, 0.4076, 0.4811], ["Ga", 0.1485, 0.6774, 0.5473], ["O", 0.5206, 0.314, 0.5683], ["Mg", 0.0709, 0.5136, 0.8459], ["Mg", 0.6279, 0.4199, 0.5118], ["Mg", 0.3127, 0.5344, 0.8863], ["Mg", 0.2683, 0.853, 0.2529], ["O", 0.1269, 0.6074, 0.7711], ["Ga", 0.5687, 0.6576, 0.8399], ["Mg", 0.8278, 0.2476, 0.342], ["Ga", 0.3601, 0.7171, 0.454], ["O", 0.5588, 0.0606, 0.556], ["O", 0.1427, 0.3617, 0.7495], ["O", 0.1585, 0.3877, 0.8515], ["Mg", 0.875, 0.5166, 0.5956], ["O", 0.098, 0.84, 0.2775], ["Ga", 0.3257, 0.2051, 0.5758], ["Ga", 0.1621, 0.2589, 0.4874], ["Ga", 0.7696, 0.4114, 0.6918], ["O", 0.9466, 0.3245, 0.4073], ["O", 0.4361, 0.8768, 0.6402], ["O", 0.2233, 0.4161, 0.3316], ["O", 0.1058, 0.1224, 0.7972], ["Ga", 0.5252, 0.9232, 0.7017], ["O", 0.4399, 0.1249, 0.6371], ["O", 0.2464, 0.7563, 0.4903], ["Mg", 0.2198, 0.7252, 0.3506], ["Ga", 0.6763, 0.9394, 0.8015], ["H", 0.2015, 0.3079, 0.2027], ["H", 0.8955, 0.5789, 0.2132], ["H", 0.4413, 0.8201, 0.1932], ["H", 0.3559, 0.1225, 0.2223], ["H", 0.956, 0.6436, 0.8869], ["H", 0.2325, 0.709, 0.9111], ["H", 0.6031, 0.2636, 0.8936], ["H", 0.256, 0.9068, 0.862]]}, "definitions": "The barrier for holes is the channel's valence edge less the insulator's, and that for electrons is the insulator's conduction edge less the channel's. By our own rule, the glass's valence edge passes over one filled level for every 20 anions, which in oxides usually puts it 0.2 to 0.7 eV under the highest, and with nitrogen can put it further. Its conduction edge passes over up to as many empty levels that are spread over fewer than ten atoms.", "run_times": ["r²SCAN and HSE06 on the channel in our DFT code, 2 runs (3 to 12 atoms): 24 to 45 s each on 16 vCPUs (AMD EPYC, Intel Xeon).", "melt, quench and vibrations of the glass with PET-MAD, 6 runs (132 atoms): 2,598 to 3,046 s each on 4 vCPUs (AMD EPYC).", "r²SCAN relaxation of the glass in our DFT code, 6 runs (132 atoms): 172 to 951 s each on 16 vCPUs (AMD EPYC, Intel Xeon).", "levels of the glass in our DFT code, once with HSE06 and twice with dielectric-dependent PBE0, 6 runs (132 atoms): 370 to 1,791 s each on 16 vCPUs (AMD EPYC, Intel Xeon).", "melt and quench of the film with PET-MAD, 16 runs (166 atoms): 1,949 to 3,165 s each on 4 vCPUs (AMD EPYC).", "relaxation of the sheet on the film with PET-MAD and D3, 16 runs (202 atoms): 520 to 749 s each on 4 vCPUs (AMD EPYC).", "r²SCAN+rVV10 relaxation of the stack in our DFT code, 16 runs (202 atoms): 81 to 193 s each on 16 vCPUs (AMD EPYC, Intel Xeon)."]}